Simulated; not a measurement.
{"formula": "RuPd", "space_group": "P4/nmm", "property": "orbital make-up of the electronic states", "method": {"name": "r²SCAN, with Löwdin's projections of the states", "program": "our DFT code", "known_error": "In our tests on 61 crystals, our DFT code and VASP agreed within 0.05 eV on a centre and 1 point on a share nine times in ten, but another choice of orbitals often changes a share by 10 to 60% of itself, and typically moves a centre by 0.1 eV, or by 0.3 for an early metal's d and 0.7 for a metal's p."}, "notes": ["Our DFT code projects the states on free atoms' orbitals, made orthogonal by Löwdin's method, and our own script averages over energy, so counts and shares are approximate.", "A shell's centre is the mean energy of the middle 80% of its filled states, over all its element's atoms, and its marks are the means around their 10% and 90% points. Its count includes its share of the bonds, so a formally empty shell has one too.", "Energies are from the Fermi level, and states are counted down to −12 eV. A shell may have gaps between its marks, so its centre is a mean and needn't be a level. Weight in a distant band can pull a mark far out, and the centre too.", "Densities of states are of both spins, and are converged to about 5%, except beside narrow peaks and in dips. Those at the Fermi level are averaged over about 0.1 eV, so beside a steep edge they take in its tail.", "The rest of the states lies in shells that aren't named, such as most elements' outer s, or in no orbital, as between the atoms. Most metals' empty p shells aren't projected on, so their neighbours' counts and shares take in part of that weight."], "values": {"filled_shells": {"Ru 4d": {"electrons_per_atom": 7.1, "centre_eV": -3.15, "lower_mark_eV": -5.6, "upper_mark_eV": -0.6}, "Pd 4d": {"electrons_per_atom": 9.2, "centre_eV": -3.0, "lower_mark_eV": -5.1, "upper_mark_eV": -0.9}}, "states_at_the_fermi_level_per_eV_per_atom": 1.0, "mean_states_per_eV_per_atom_in_ranges_from_the_fermi_level": {"−1.5 to 0 eV": 1.23, "−0.3 to 0 eV": 1.09, "0 to 0.3 eV": 0.92, "0 to 1.5 eV": 0.95}, "shares_at_the_fermi_level_percent": {"Ru 4d": 57, "Pd 4d": 33, "the rest": 10}, "states_at_the_fermi_level_per_eV_per_atom_of_its_element": {"Ru 4d": 1.14, "Pd 4d": 0.66}}, "structure": {"origin_choice": 2, "cell": {"a": 2.71, "c": 7.755}, "sites": [["Ru", "2c", 0.25, 0.25, 0.1099], ["Pd", "2c", 0.25, 0.25, 0.6326]], "relaxed_in": "r²SCAN", "starting_structure": "a calculated one from the Alexandria database"}, "ground_state": {"method": "r²SCAN", "program": "our DFT code", "energy_above_hull_meV_per_atom": 79, "magnetic_order": "none"}, "notes_on_the_results": {"notes": ["Within 1.5 eV of the Fermi level the density of states, per eV and atom and averaged over about 0.1 eV, is highest (1.66) at −1.45 eV. Within 1.5 eV of the Fermi level it is lowest (0.75) at +1.10 eV."]}, "run_times": {"this_property": ["Our DFT code, r²SCAN single point with density of states (4 atoms, 845 k-points, 5,184-point k-mesh for the density of states): 24 s on 4 vCPUs (Intel Xeon)."]}}